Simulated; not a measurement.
{"formula": "CeCm4N5", "space_group": "R-3m", "property": "band gap", "method": {"name": "HSE06, without phonons or spin–orbit coupling", "program": "dft", "known_error": "In our tests HSE06 left no gap in two magnets that are measured to have one of about 1 eV or more."}, "notes": ["The calculation keeps the crystal's symmetry, so it could miss a gap that needs orbitals or charges to order, or atoms to pair.", "The remaining notes are on the crystal's structure and ground state.", "Nearly all the compounds of Cm from which the hull is built are copies of like elements' compounds, so a missing competing phase is likelier than usual.", "r²SCAN leaves the 4f electron of trivalent Ce at the Fermi level, which can make an insulator a metal. A partly filled 4f shell has several states in r²SCAN, and a calculation can end in one that is up to 0.1 eV per atom above the lowest.", "r²SCAN can give a metal moments that are too large, or that the real one lacks, and can choose the wrong order."], "caution": "The crystal's structure or ground state is in some doubt; see the notes after the results.", "structure": {"cell": {"a": 3.565, "c": 43.686}, "sites": [["Ce", "3a", 0, 0, 0], ["Cm", "6c", 0, 0, 0.1998], ["Cm", "6c", 0, 0, 0.4008], ["N", "3b", 0, 0, 0.5], ["N", "6c", 0, 0, 0.0998], ["N", "6c", 0, 0, 0.3006]], "relaxed_in": "r²SCAN", "starting_structure": "a guess, made by putting other elements into another crystal's structure, with its cell estimated from like compounds, by learned potentials and a fit to DFT's volumes"}, "values": {"band_gap_eV": 0.0}, "ground_state": {"method": "r²SCAN", "program": "dft", "energy_above_hull_meV_per_atom": 0, "band_gap_eV": 0.0, "band_gap_with_spin_orbit_eV": 0.0, "magnetic_order": "ferromagnetic", "kind_of_order_is_decided_in_this_method": false}, "notes_on_the_results": {"notes": ["Neither spin has a gap at the Fermi level in HSE06.", "The remaining notes are on the crystal's structure and ground state.", "The magnetic order is undecided, since the lowest states are too close to rank with confidence."]}, "run_times": {"this_property": ["HSE06 single point with band energies, 2 runs (10 atoms, 121 k-points, bands at 11 k-points, spin-polarised): 14 to 16 min each on 16 vCPUs (Intel Xeon).", "PBEsol+U single point, 3 runs (10 atoms, 16 k-points, spin-polarised): 8 to 11 s each on 4 vCPUs (Intel Xeon), summing to 29 s.", "PBEsol+U search for the lowest filling of the orbitals (10 atoms, 16 k-points, spin-polarised, light settings): 16 s on 4 vCPUs (Intel Xeon).", "Together these used 8.0 vCPU-hours."]}}